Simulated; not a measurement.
{"formula": "Zr12Co6In", "space_group": "Im-3", "property": "Bader charges", "method": {"name": "r²SCAN, with Bader's analysis of the density", "program": "our DFT code", "known_error": "In our tests on over 100 crystals, our DFT code's and VASP's mean charges of an element differed by 0.01 e in the median, and by about 0.3 e at most, in perchlorates, where our DFT code's match a calculation with all the electrons."}, "notes": ["A Bader charge is not an oxidation state: in a salt it's usually smaller, and in an alloy it also counts how the atoms share the space.", "Our own script averages the atoms' charges, and gives any maximum of the density on a bond between two like atoms of a non-metal or metalloid to those atoms.", "Electrons between the atoms, as in an electride, count as an atom's unless the density has a maximum there.", "The remaining notes are on the crystal's structure and ground state.", "r²SCAN puts the magnetic metals Cr, Fe and Co too low in energy beside many of their compounds, so one that has been made can seem unstable, most of all where that element is among its competing phases."], "structure": {"cell": {"a": 9.009}, "sites": [["Zr", "24g", 0, 0.1862, 0.3037], ["Co", "12e", 0.1376, 0, 0.5], ["In", "2a", 0, 0, 0]], "relaxed_in": "r²SCAN", "starting_structure": "a calculated one from the Alexandria database"}, "values": {"mean_charges_e": {"Zr": 1.03, "Co": -1.75, "In": -1.82}, "mean_basin_volumes_Å3": {"Zr": 18.0, "Co": 19.6, "In": 31.9}}, "ground_state": {"method": "r²SCAN", "program": "our DFT code", "energy_above_hull_meV_per_atom": 105, "magnetic_order": "none"}, "run_times": {"this_property": ["Our DFT code, r²SCAN single point with Bader charges (19 atoms, 256 k-points): 89 s on 4 vCPUs (Intel Xeon)."]}}